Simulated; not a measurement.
{"formula": "Hf2Ir5Pt", "space_group": "Pbam", "property": "relaxed structure and formation energy", "method": {"name": "r²SCAN", "program": "dft", "known_error": "On alloys and other crystals with few anions or none in our tests, it missed measured formation enthalpies by 0.05 eV per atom and volumes by 1.5% on average. Its competing phases and elements may have used any of our builds. Put on one zero, their energies agreed within 0.13 meV per atom in nine of ten, but about one magnetic run in fifty ended in another state."}, "notes": ["A learned potential took the relaxation's first steps, and DFT finished it. No distortion of lower symmetry was looked for, except any that an order of spins or orbitals brings, so the crystal may be unstable against one.", "The values with spin–orbit coupling rest on a further run, with no atom moved. All the others leave it out.", "The hull is built from a list of measured and predicted phases of these elements, in the same method. Most of those were relaxed by a learned potential and then loosely by DFT, which in a few left the potential's cell as it was.", "In our tests the cohesive energies of 22 transition metals missed by 0.4 eV per atom on average, and a compound carries its elements' errors in proportion.", "The states at the Fermi level are averaged over about 0.1 eV.", "A label such as Ir1 counts that element's sites, in the structure's order.", "The formation energy is relative to hcp Hf, fcc Ir and fcc Pt.", "Our list of phases has no other structure of this formula, so none was compared."], "values": {"formation_energy_eV_per_atom": -0.904, "energy_above_hull_meV_per_atom": 0, "cohesive_energy_eV_per_atom": 7.66, "band_gap_eV": 0.0, "states_at_fermi_level_per_eV_per_atom": 0.48, "unenhanced_sommerfeld_coefficient_mJ_per_K2_per_mol_of_atoms": 1.13, "density_g_per_cm3": 20.38, "volume_Å3_per_atom": 15.41, "magnetic_order": "none", "formation_energy_with_spin_orbit_eV_per_atom": -0.895, "band_gap_with_spin_orbit_eV": 0.0, "states_at_fermi_level_with_spin_orbit_per_eV_per_atom": 0.52, "dimensions_of_bonding": 3, "is_polar": false, "nearest_neighbours_Å": {"Hf–Ir": 2.76, "Ir–Ir": 2.77, "Ir–Pt": 2.79}, "neighbours": {"Hf": "10 Ir at 2.76 to 2.82 Å and 2 Pt at 2.82 Å [cuboctahedron]", "Ir1": "6 Ir (2 at 2.77 and 4 at 2.80 Å), 2 Pt at 2.79 Å and 4 Hf at 2.79 Å [cuboctahedron]", "Ir2": "4 Hf at 2.76 to 2.82 Å, 6 Ir (2 at 2.78 and 4 at 2.80 Å) and 2 Pt at 2.80 Å [cuboctahedron]", "Ir3": "4 Hf (2 at 2.77 and 2 at 2.80 Å), 7 Ir at 2.77 to 2.80 Å and 1 Pt at 2.81 Å [cuboctahedron]", "Pt": "8 Ir (2 at 2.79, 4 at 2.80 and 2 at 2.81 Å) and 4 Hf at 2.82 Å [cuboctahedron]"}, "shortest_distances_of_other_pairs_Å": {"Hf–Hf": 3.92, "Pt–Pt": 3.96}, "lowest_mixture_of_other_formulas": [{"formula": "Hf4Ir9Pt3", "space_group": "Pmm2", "share_of_atoms": 0.667, "formation_energy_eV_per_atom": -0.93, "structure_is_from": "our own calculations"}, {"formula": "HfIr3", "space_group": "Pm-3m", "share_of_atoms": 0.333, "formation_energy_eV_per_atom": -0.848, "structure_is_from": "the Materials Project"}], "energy_above_that_mixture_meV_per_atom": -2}, "structure": {"cell": {"a": 5.579, "b": 11.167, "c": 3.957}, "sites": [["Hf", "4g", 0.2456, 0.1267, 0], ["Ir", "2b", 0, 0, 0.5], ["Ir", "4g", 0.2493, 0.3741, 0], ["Ir", "4h", 0.0023, 0.7516, 0.5], ["Pt", "2d", 0, 0.5, 0.5]], "relaxed_in": "r²SCAN", "before_relaxation": {"source": "a guess, made by putting other elements into another crystal's structure, and relaxing or resizing it with learned potentials", "space_group": "Pbam", "cell": {"a": 5.574, "b": 11.163, "c": 3.972}, "sites": [["Hf", "4g", 0.2454, 0.1261, 0], ["Ir", "2b", 0, 0, 0.5], ["Ir", "4g", 0.2484, 0.3734, 0], ["Ir", "4h", 0.0049, 0.7525, 0.5], ["Pt", "2d", 0, 0.5, 0.5]]}}, "notes_on_the_results": {"notes": ["The relaxed crystal is itself among the listed phases, one built by analogy with a form of Hf₂Pd₅Pt.", "No lower state came from starting with parallel spins."]}, "run_times": {"relaxation_and_ground_state": ["The learned potential PET-MAD, first guess at the structure, which DFT may not use (16 atoms): 13 s on 4 vCPUs (Intel Xeon).", "r²SCAN single point, 2 runs (16 atoms): 19 s (32 k-points, spin-polarised) and 21 s (140 k-points, light settings) on 4 vCPUs.", "r²SCAN single point, 3 runs (16 atoms): from 10 s to 15 s (both of those: 140 k-points, spin-polarised, light settings) on 16 vCPUs (AMD EPYC), summing to 37 s.", "r²SCAN relaxation (16 atoms, 180 k-points, 5 steps): 10 s on 16 vCPUs (AMD EPYC).", "r²SCAN single point with band energies (16 atoms, 180 k-points, bands at 179 k-points): 20 s on 16 vCPUs (AMD EPYC).", "r²SCAN single point with density of states (16 atoms, 108 k-points, 864-point k-mesh for the density of states): 15 s on 16 vCPUs (AMD EPYC).", "r²SCAN+SOC single point with density of states (16 atoms, 108 k-points, 864-point k-mesh for the density of states): 90 s on 16 vCPUs (Intel Xeon).", "Together these used 49 vCPU-minutes."]}}